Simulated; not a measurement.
{"formula": "LaOsGe3", "space_group": "I4mm", "property": "phonon-limited electrical resistivity", "method": {"name": "Harmonic phonons and their coupling to the electrons by linear response in PBEsol, with spin–orbit coupling, and then the Boltzmann equation, whose result our own script scales to the converged plasma energy", "program": "dft", "known_error": "In our tests on 16 heavy metals it gave 0.6 to 1.3 times the measured resistivities, and typically 0.85 times."}, "notes": ["The mesh of phonons stands for a supercell 12 Å wide. The electrons' smearing of 0.4 eV, with which the phonons were calculated, can hide a weak charge-density wave. For the sums over the Fermi surface, the phonons and their coupling were interpolated onto a much denser mesh.", "The resistivity that is given without an axis is the inverse of the conductivity's mean over directions, the mean free path is a mean too, and the plasma energy a root mean square.", "In our tests on 19 superconductors, which were without spin–orbit coupling, λ in PBEsol missed the value inferred from experiment by a factor of 1.4 on average.", "It's in PBEsol since we don't run r²SCAN's linear response with spin–orbit coupling."], "caution": "Some of these results are doubtful; see the notes after them.", "values": {"resistivity_300K_microohm_cm": 33, "resistivity_by_axis_300K_microohm_cm": {"a": 42, "c": 23}, "resistivity_rise_300K_percent_per_K": 0.36, "resistivity_77K_microohm_cm": 5.6, "resistivity_of_8nm_wire_along_best_of_three_axes_300K_microohm_cm": 34, "current_weighted_mean_free_path_300K_nm": 6.5, "drude_lifetime_300K_fs": 11, "electronic_thermal_conductivity_by_wiedemann_franz_300K_W_per_m_K": 22, "plasma_energy_eV": 3.6, "plasma_energy_by_axis_eV": {"a": 3.1, "c": 4.4}, "root_mean_square_fermi_speed_1e6_m_per_s": 0.49, "states_of_both_spins_at_fermi_level_per_eV_per_atom": 0.41, "electron_phonon_coupling_lambda": 0.37, "transport_electron_phonon_coupling": 0.37, "phonon_energy_below_which_half_of_the_transport_coupling_lies_meV": 14, "phonon_energy_below_which_half_of_the_resistivity_at_77K_lies_meV": 12}, "structure": {"cell": {"a": 4.452, "c": 10.18}, "sites": [["La", "2a", 0, 0, 0], ["Os", "2a", 0, 0, 0.3396], ["Ge", "2a", 0, 0, 0.5723], ["Ge", "4b", 0, 0.5, 0.2389]], "relaxed_in": "r²SCAN", "starting_structure": "a calculated one from the Materials Project"}, "ground_state": {"method": "r²SCAN", "program": "dft", "energy_above_hull_meV_per_atom": 0, "magnetic_order": "none"}, "notes_on_the_results": {"notes": ["The values aren't for the structure given, but for the one to which it relaxes again in PBEsol without spin–orbit coupling, where its volume is 2.3% smaller.", "In μΩ cm, the resistivity is 1207 times the transport coupling, λ_tr, over the square of the plasma energy in eV, times 0.97 for how fully 300 K excites the phonons, and times 0.99 for the rest: the current favours the states that scatter least, and the bands change within kT of the Fermi level. The rise with temperature and the value at 77 K are by Ziman's formula, which at 77 K lay 10 to 80% above the full Boltzmann equation in our tests.", "The wire is a square one along c, the best of three directions at right angles, whose walls scatter every electron diffusely. Wires in other directions may differ: in our two tests on cubic metals, they gave up to 7% more in NiAl, and about twice as much in ReO₃.", "The mean free path isn't scaled to the converged plasma energy, and its convergence with the mesh for the Fermi surface wasn't checked. With an eighth of the points on the mesh for the Fermi surface, the resistivity comes out within 1%, and the wire's differs by under 1%. The full mesh's density of states is within 3% of the converged one. The phonons' own mesh wasn't refined. At q = (0.5, 0, 0.5) in the reciprocal axes of the cell that is given, where a distortion would double the primitive cell, the phonons are merely interpolated, so an instability there could be missed."]}, "run_times": {"this_property": ["PBEsol single point, 2 runs (5 atoms): 4 s (5×5×5 k-mesh) and 11 s (864 k-points) on 4 vCPUs (Intel Xeon).", "PBEsol relaxation (5 atoms, 400 k-points, 5 steps): 12 s on 4 vCPUs (Intel Xeon).", "PBEsol+SOC DFPT electron–phonon coupling with its ground state, Boltzmann resistivity and Eliashberg equations (5 atoms, 432 k-points, 16-point q-mesh, 8,192-point fine k- and q-mesh): 1.7 h on 60 vCPUs (Intel Xeon).", "Together these used 100 vCPU-hours."]}}